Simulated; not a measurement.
{"formula": "CsKPH", "space_group": "P3m1", "property": "electric field gradients and quadrupole couplings", "method": {"name": "r²SCAN+rVV10", "program": "dft", "known_error": "In our tests on 74 crystals, 83 quadrupole couplings of various elements lay typically 10% from the measured ones, and within 25% four times in five, though small ones can be far off."}, "notes": ["The gradients are for atoms at rest. Vzz is the tensor's principal value of largest size. A coupling is the size of eQVzz/h, for the isotope's tabulated quadrupole moment Q (Stone, IAEA, INDC(NDS)-0833, 2021).", "Our tests had no ²H.", "The remaining notes are on the crystal's structure and ground state.", "The gap in r²SCAN+rVV10 is typically 20 to 30% too narrow, by our tests."], "structure": {"cell": {"a": 5.492, "c": 4.545}, "sites": [["Cs", "1a", 0, 0, 0], ["K", "1b", "1/3", "2/3", 0.4196], ["P", "1c", "2/3", "1/3", 0.586], ["H", "1c", "2/3", "1/3", 0.9037]], "relaxed_in": "r²SCAN+rVV10", "starting_structure": "a calculated one from the Alexandria database"}, "values": {"sites": {"Cs": {"Vzz_1e21_V_per_m2": -1.98, "asymmetry": 0.0, "isotope": "133Cs", "quadrupole_coupling_size_MHz": 0.165, "highest_NQR_line_MHz": 0.035}, "K": {"Vzz_1e21_V_per_m2": 4.51, "asymmetry": 0.0, "Vzz_axis": "along c", "isotope": "39K", "quadrupole_coupling_size_MHz": 6.57, "highest_NQR_line_MHz": 3.29}, "P": {"Vzz_1e21_V_per_m2": 9.28, "asymmetry": 0.0}, "H": {"Vzz_1e21_V_per_m2": 1.7, "asymmetry": 0.0, "isotope": "2H", "quadrupole_coupling_size_MHz": 0.118, "highest_NQR_line_MHz": 0.088}}}, "ground_state": {"method": "r²SCAN+rVV10", "program": "dft", "energy_above_hull_meV_per_atom": 40, "magnetic_order": "none"}, "run_times": {"this_property": ["r²SCAN+rVV10 single point with electric field gradients (4 atoms, 384 k-points): 11 s on 4 vCPUs (Intel Xeon)."]}}